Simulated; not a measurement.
{"formula": "YSF", "space_group": "P6_3/mmc", "property": "dielectric response", "method": {"name": "r²SCAN perturbation theory, at 0 K", "program": "dft", "known_error": "In our tests against measurements, in r²SCAN, electronic permittivities of main-group and closed-shell compounds were typically 4% too high (65 crystals)."}, "notes": ["The indices and the reflectance, at normal incidence, hold well below the gap and above the vibrations, and the polarisability is by Clausius and Mossotti's relation. A single permittivity is a mean over directions, and the single index and the reflectance follow from the mean electronic permittivity. The principal indices are listed lowest first, and the birefringence is their spread.", "Tensors have x along a and y in the plane of a and b, and a Born tensor is that of the atom at its site's listed position, with a row for each direction of the field. An element's sites are numbered in the structure's order.", "The listed frequencies are harmonic, at Γ and transverse, with each degenerate set given once, and a negative one is imaginary. Stability away from Γ wasn't calculated.", "The remaining notes are on the crystal's structure and ground state.", "A real form can lie above another if it is made at high pressure or temperature. DFT can also misrank two forms, as r²SCAN puts rutile above anatase, and hcp Co above bcc.", "The gap in r²SCAN is typically 20 to 30% too narrow, by our tests."], "caution": "The crystal's structure or ground state is in some doubt; see the notes after the results.", "structure": {"cell": {"a": 4.039, "c": 16.784}, "sites": [["Y", "2a", 0, 0, 0], ["Y", "2c", "1/3", "2/3", 0.25], ["S", "4f", "1/3", "2/3", 0.0861], ["F", "2b", 0, 0, 0.25], ["F", "2d", "1/3", "2/3", 0.75]], "relaxed_in": "r²SCAN", "starting_structure": "a measured one from the Crystallography Open Database"}, "values": {"static_permittivity": null, "electronic_permittivity": 4.36, "ionic_permittivity": null, "refractive_index": 2.09, "principal_refractive_indices": [2.085, 2.085, 2.095], "birefringence": 0.01, "reflectance_below_the_gap": 0.124, "electronic_polarisability_Å3_per_formula_unit": 7.48, "static_permittivity_tensor": null, "electronic_permittivity_tensor": [[4.35, 0, 0], [0, 4.35, 0], [0, 0, 4.39]], "born_charges_e": [{"site": "Y1", "mean": 3.5, "tensor": [[4.14, 0, 0], [0, 4.14, 0], [0, 0, 2.23]]}, {"site": "Y2", "mean": 4.17, "tensor": [[3.7, 0, 0], [0, 3.7, 0], [0, 0, 5.13]]}, {"site": "S", "mean": -2.36, "tensor": [[-2.26, 0, 0], [0, -2.26, 0], [0, 0, -2.56]]}, {"site": "F1", "mean": -1.48, "tensor": [[-1.65, 0, 0], [0, -1.65, 0], [0, 0, -1.14]]}, {"site": "F2", "mean": -1.47, "tensor": [[-1.65, 0, 0], [0, -1.65, 0], [0, 0, -1.09]]}], "infrared_active_frequencies_cm-1": [-114, 50, 154, 201, 222, 225, 300, 496], "permittivity_that_each_adds": null, "other_optical_frequencies_cm-1": [-114, 37, 38, 104, 123, 203, 206, 209, 226, 265, 334, 354, 371, 496], "highest_polar_longitudinal_frequency_cm-1": 496}, "ground_state": {"method": "r²SCAN", "program": "dft", "energy_above_hull_meV_per_atom": 40, "magnetic_order": "none"}, "notes_on_the_results": {"notes": ["The static permittivity is too unsure to count as a result. A vibration at Γ is imaginary, at 114i cm⁻¹, so in r²SCAN the crystal would distort, unless zero-point motion or heat holds it. The ions' response holds only at a minimum. Moving the atoms along the vibration at 114i cm⁻¹ would lower the space group to P6_3mc. From the electrons and the real vibrations alone, the static permittivity would be 14.0 in the plane of a and b and 11.5 along c, with a mean of 13.2.", "The lowest optical vibration's kinetic energy is 100% F, and the highest one's 100% F.", "By site, the lowest vibration's kinetic energy is 52% F1 and 48% F2.", "The structure's symmetry forbids piezoelectricity.", "The remaining notes are on the crystal's structure and ground state.", "The crystal lies 40 meV per atom above another structure of this formula, one from the Materials Project in space group P4/nmm."]}, "run_times": {"this_property": ["r²SCAN DFPT Γ-point phonons, permittivity and Born charges with their ground state (12 atoms, 72 k-points, further k-points of its own for the field's response): 26 s on 16 vCPUs (AMD EPYC)."]}}